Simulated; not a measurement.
{"formula": "Ca3Y3Pt4", "space_group": "Amm2", "property": "electric field gradients and quadrupole couplings", "method": {"name": "r²SCAN", "program": "dft", "known_error": "These runs use's own PAW data, which differ from the ground state's."}, "notes": ["The gradients are for atoms at rest. Vzz is the tensor's principal value of largest size. A coupling is the size of eQVzz/h, for the isotope's tabulated quadrupole moment Q (Stone, IAEA, INDC(NDS)-0833, 2021). A site's number counts its element's sites in the structure's order.", "Spin–orbit coupling is left out, which can move the gradients at and beside Pt. In our tests it moved some heavy elements' by next to nothing, and Bi's in Bi₂Se₃ by over half."], "caution": "Some of these results are doubtful; see the notes after them.", "structure": {"cell": {"a": 3.938, "b": 10.919, "c": 11.162}, "sites": [["Ca", "2a", 0, 0, 0], ["Ca", "4e", 0.5, 0.2459, 0.0925], ["Y", "2a", 0, 0, 0.6874], ["Y", "4d", 0, 0.1574, 0.3446], ["Pt", "2b", 0.5, 0, 0.2181], ["Pt", "2b", 0.5, 0, 0.4849], ["Pt", "4e", 0.5, 0.1402, 0.8353]], "relaxed_in": "r²SCAN", "starting_structure": "a calculated one from the Alexandria database"}, "values": {"sites": {"Ca1": {"Vzz_1e21_V_per_m2": 2.14, "asymmetry": 0.08, "isotope": "43Ca", "quadrupole_coupling_size_MHz": 2.12, "highest_NQR_line_MHz": 0.453}, "Ca2": {"Vzz_1e21_V_per_m2": 2.73, "asymmetry": 0.42, "isotope": "43Ca", "quadrupole_coupling_size_MHz": 2.69, "highest_NQR_line_MHz": 0.567}, "Y1": {"Vzz_1e21_V_per_m2": 5.46, "asymmetry": 0.51}, "Y2": {"Vzz_1e21_V_per_m2": 6.32, "asymmetry": 0.39}, "Pt1": {"Vzz_1e21_V_per_m2": 14.8, "asymmetry": 0.97}, "Pt2": {"Vzz_1e21_V_per_m2": -10.1, "asymmetry": 0.7, "Vzz_axis": "along c (towards a neighbouring Pt)"}, "Pt3": {"Vzz_1e21_V_per_m2": -10.2, "asymmetry": 0.55, "Vzz_axis": "towards a neighbouring Pt"}}}, "ground_state": {"method": "r²SCAN", "program": "dft", "energy_above_hull_meV_per_atom": 54, "magnetic_order": "none"}, "notes_on_the_results": {"notes": ["By Löwdin's projections in the DFT code, Pt1's d orbitals hold 9.15 electrons, and dxy + dx²−y² − (dxz + dyz)/2 − dz² is 0.00, with z along the axis of Vzz; Pt2's d orbitals hold 9.11 electrons, and dxy + dx²−y² − (dxz + dyz)/2 − dz² is +0.02, with z along the axis of Vzz; Pt3's d orbitals hold 9.14 electrons, and dxy + dx²−y² − (dxz + dyz)/2 − dz² is +0.01, with z along the axis of Vzz. These counts move charge from anions to cations, so they compare only between sites with like neighbours, and to about 0.03 electron. A positive imbalance makes Vzz more positive, but uneven p orbitals, which aren't counted, often outweigh it.", "The gradient at Pt1, Pt2 and Pt3 is what is left of large parts that cancel.", "At Ca1, Ca2, Y1 and Y2, a coarser mesh of k-points may change the gradient by up to a quarter, or by 0.04 × 10²¹ V/m² where it is small.", "We haven't compared a gradient at Pt1, Pt2 and Pt3 with measurement, so the known error doesn't cover it.", "Where the asymmetry is near 1, Vzz's sign and axis say little."]}, "run_times": {"this_property": ["r²SCAN single point with electric field gradients (10 atoms, 1,728 k-points): 4.8 min on 4 vCPUs (Intel Xeon).", "r²SCAN single point with electric field gradients on a coarser k-mesh as a check (10 atoms, 768 k-points): 2.9 min on 4 vCPUs (Intel Xeon).", "r²SCAN single point (10 atoms, 400 k-points): 67 s on 4 vCPUs (AMD EPYC).", "Together these used 35 vCPU-minutes."]}}